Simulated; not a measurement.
{"material": "amorphous TaYO₄ on 4H-SiC", "family": "amorphous insulators on GaN and silicon carbide", "design": {"channel": "4H-SiC", "host": "Y", "guest": "Ta", "share": 0.5, "nitrogen": 0}, "what": "one periodic stack of amorphous TaYO₄ and 4H-SiC(0001), with two interfaces", "formula": "Ta15Y15C120H24O72Si120", "method": "Quenched from the melt with the learned potential PET-MAD, and partly relaxed in r²SCAN with the channel's inner planes held. The barriers use this stack's line-up, HSE06 edges for the channel, and dielectric-dependent PBE0 edges for the vibrating glass. The channel is two mirrored halves, whose backs are capped with hydrogen and face each other across a gap.", "check_against_measurements": {"summary": "Barriers for holes were compared with 18 photoemission values from three groups, mostly of simple oxides on GaN. A change of insulator within one group's values was 0.63 eV off, against 1.03 eV for predicting no change, but among the metal oxides alone it was hardly better than predicting no change. Barriers for electrons failed the same check (1.6 eV off, no better than no change), and oxynitrides, the interface's own dipole and the other properties are unchecked.", "properties": {"barrier for holes": {"bar": "missed, with an error in a change of 0.63 eV, where 0.5 was allowed and predicting no change gives 1.03", "least_change_taken_as_resolved": "0.65 eV"}}, "failed": {"barrier for electrons": "an error in a change of 1.63 eV, against a bar of 0.50 and 1.60 for predicting no change"}}, "known_limit": "Against 12 measured cases on GaN and SiC, ten of this method's conduction edges were within about 0.8 eV, as often high as low. MgO's was about 3 eV too low, and that of an oxide of Al and Ti 1.5 eV too high. So a change in the barrier for electrons between insulators was no better than predicting none.", "caveats": ["By our own rule, a cell is partly crystallised if its cations' strongest Bragg peak is over half a perfect crystal's. Glassy ones have 0.15 to 0.4 of it, and some lie between.", "The hybrid's gaps of these glasses can miss those of real films by about 2 eV either way. Silica's is 9.9 eV against a measured 8.9 (Afanas'ev and Stesmans, 2000), and MgO's barriers on GaN are 2.3 eV for holes and 0.1 for electrons, against a measured 1.2 and 2.8 (Supardan and colleagues, 2019)."], "quench_ps": 13.8, "partly_crystallised": false, "strongest_bragg_peak_of_the_cations": 0.313, "barriers_ev": {"electrons": 0.537, "holes": 2.258}, "r2scan_gap_at_one_k_point_ev": 2.281, "largest_force_left_ev_angstrom": 0.396, "structure_from_learned_potential": {"lattice_angstrom": [[9.228, 5.328, 0.0], [-9.228, 5.328, 0.0], [0.0, 0.0, 43.972]], "sites_fractional": [["Si", 0.9964, 0.5004, 0.623], ["Si", 0.1657, 0.8413, 0.6247], ["Si", 0.9954, 0.9994, 0.6249], ["Si", 0.1636, 0.3383, 0.6248], ["Si", 0.3328, 0.6685, 0.624], ["Si", 0.3328, 0.1692, 0.6226], ["Si", 0.5009, 0.5043, 0.6241], ["Si", 0.6625, 0.8326, 0.6226], ["Si", 0.5031, 0.0034, 0.6213], ["Si", 0.6647, 0.3341, 0.6226], ["Si", 0.8374, 0.6729, 0.6237], ["Si", 0.8349, 0.1714, 0.6235], ["C", 0.1657, 0.6711, 0.6108], ["C", 0.3342, 0.0031, 0.6089], ["C", 0.164, 0.1686, 0.6111], ["C", 0.3328, 0.5014, 0.6097], ["C", 0.4978, 0.8343, 0.6084], ["C", 0.4986, 0.3363, 0.6091], ["C", 0.6674, 0.6685, 0.6091], ["C", 0.8311, 0.0014, 0.6097], ["C", 0.6688, 0.1705, 0.6083], ["C", 0.831, 0.5022, 0.6091], ["C", 0.0007, 0.8382, 0.6088], ["C", 0.9997, 0.3358, 0.6083], ["Si", 0.1665, 0.6677, 0.5668], ["Si", 0.333, 0.0002, 0.5659], ["Si", 0.1658, 0.1669, 0.5668], ["Si", 0.333, 0.5, 0.5665], ["Si", 0.4994, 0.8331, 0.5657], ["Si", 0.4997, 0.3341, 0.566], ["Si", 0.6668, 0.6668, 0.5661], ["Si", 0.8331, 0.0001, 0.5664], ["Si", 0.6675, 0.1676, 0.5657], ["Si", 0.8328, 0.5003, 0.5661], ["Si", 0.0001, 0.8343, 0.5661], ["Si", 0.0, 0.3336, 0.5659], ["C", 0.1667, 0.5, 0.5518], ["C", 0.3333, 0.8333, 0.5518], ["C", 0.1667, 1.0, 0.5518], ["C", 0.3333, 0.3333, 0.5518], ["C", 0.5, 0.6667, 0.5518], ["C", 0.5, 0.1667, 0.5518], ["C", 0.6667, 0.5, 0.5518], ["C", 0.8333, 0.8333, 0.5518], ["C", 0.6667, 1.0, 0.5518], ["C", 0.8333, 0.3333, 0.5518], ["C", 0.0, 0.6667, 0.5518], ["C", 0.0, 0.1667, 0.5518], ["Si", 0.1667, 0.5, 0.5087], ["Si", 0.3333, 0.8333, 0.5087], ["Si", 0.1667, 1.0, 0.5087], ["Si", 0.3333, 0.3333, 0.5087], ["Si", 0.5, 0.6667, 0.5087], ["Si", 0.5, 0.1667, 0.5087], ["Si", 0.6667, 0.5, 0.5087], ["Si", 0.8333, 0.8333, 0.5087], ["Si", 0.6667, 1.0, 0.5087], ["Si", 0.8333, 0.3333, 0.5087], ["Si", 0.0, 0.6667, 0.5087], ["Si", 0.0, 0.1667, 0.5087], ["C", 0.1667, 0.6667, 0.4944], ["C", 0.3333, 0.0, 0.4944], ["C", 0.1667, 0.1667, 0.4944], ["C", 0.3333, 0.5, 0.4944], ["C", 0.5, 0.8333, 0.4944], ["C", 0.5, 0.3333, 0.4944], ["C", 0.6667, 0.6667, 0.4944], ["C", 0.8333, 0.0, 0.4944], ["C", 0.6667, 0.1667, 0.4944], ["C", 0.8333, 0.5, 0.4944], ["C", 0.0, 0.8333, 0.4944], ["C", 0.0, 0.3333, 0.4944], ["Si", 0.1667, 0.6667, 0.4514], ["Si", 0.3333, 0.0, 0.4514], ["Si", 0.1667, 0.1667, 0.4514], ["Si", 0.3333, 0.5, 0.4514], ["Si", 0.5, 0.8333, 0.4514], ["Si", 0.5, 0.3333, 0.4514], ["Si", 0.6667, 0.6667, 0.4514], ["Si", 0.8333, 0.0, 0.4514], ["Si", 0.6667, 0.1667, 0.4514], ["Si", 0.8333, 0.5, 0.4514], ["Si", 0.0, 0.8333, 0.4514], ["Si", 0.0, 0.3333, 0.4514], ["C", 1.0, 0.5, 0.4372], ["C", 0.1667, 0.8333, 0.4372], ["C", 0.0, 0.0, 0.4372], ["C", 0.1667, 0.3333, 0.4372], ["C", 0.3333, 0.6667, 0.4372], ["C", 0.3333, 0.1667, 0.4372], ["C", 0.5, 0.5, 0.4372], ["C", 0.6667, 0.8333, 0.4372], ["C", 0.5, 1.0, 0.4372], ["C", 0.6667, 0.3333, 0.4372], ["C", 0.8333, 0.6667, 0.4372], ["C", 0.8333, 0.1667, 0.4372], ["Si", 1.0, 0.5, 0.3942], ["Si", 0.1667, 0.8333, 0.3942], ["Si", 0.0, 0.0, 0.3942], ["Si", 0.1667, 0.3333, 0.3942], ["Si", 0.3333, 0.6667, 0.3942], ["Si", 0.3333, 0.1667, 0.3942], ["Si", 0.5, 0.5, 0.3942], ["Si", 0.6667, 0.8333, 0.3942], ["Si", 0.5, 1.0, 0.3942], ["Si", 0.6667, 0.3333, 0.3942], ["Si", 0.8333, 0.6667, 0.3942], ["Si", 0.8333, 0.1667, 0.3942], ["C", 0.1667, 0.6667, 0.3798], ["C", 0.3333, 0.0, 0.3798], ["C", 0.1667, 0.1667, 0.3798], ["C", 0.3333, 0.5, 0.3798], ["C", 0.5, 0.8333, 0.3798], ["C", 0.5, 0.3333, 0.3798], ["C", 0.6667, 0.6667, 0.3798], ["C", 0.8333, 0.0, 0.3798], ["C", 0.6667, 0.1667, 0.3798], ["C", 0.8333, 0.5, 0.3798], ["C", 0.0, 0.8333, 0.3798], ["C", 0.0, 0.3333, 0.3798], ["H", 0.1667, 0.6667, 0.3555], ["H", 0.3333, 0.0, 0.3555], ["H", 0.1667, 0.1667, 0.3555], ["H", 0.3333, 0.5, 0.3555], ["H", 0.5, 0.8333, 0.3555], ["H", 0.5, 0.3333, 0.3555], ["H", 0.6667, 0.6667, 0.3555], ["H", 0.8333, 0.0, 0.3555], ["H", 0.6667, 0.1667, 0.3555], ["H", 0.8333, 0.5, 0.3555], ["H", 0.0, 0.8333, 0.3555], ["H", 0.0, 0.3333, 0.3555], ["Si", 0.0014, 0.5043, 0.9991], ["Si", 0.1687, 0.8369, 0.0015], ["Si", 0.0047, 0.0053, 0.001], ["Si", 0.1707, 0.3377, 0.9998], ["Si", 0.3359, 0.6712, 0.0004], ["Si", 0.3393, 0.1718, 0.001], ["Si", 0.5035, 0.504, 0.9988], ["Si", 0.6693, 0.8361, 0.9974], ["Si", 0.5002, 0.0004, 0.0012], ["Si", 0.673, 0.3395, 0.9998], ["Si", 0.8335, 0.6701, 0.9993], ["Si", 0.8384, 0.1704, 0.9993], ["C", 0.169, 0.6703, 0.0143], ["C", 0.335, 0.0029, 0.0152], ["C", 0.1714, 0.1718, 0.0146], ["C", 0.3356, 0.5039, 0.0135], ["C", 0.5033, 0.8354, 0.0141], ["C", 0.5043, 0.3376, 0.0141], ["C", 0.6679, 0.6705, 0.0136], ["C", 0.8359, 0.0026, 0.0134], ["C", 0.6698, 0.1683, 0.0134], ["C", 0.8365, 0.5049, 0.0145], ["C", 0.0023, 0.8371, 0.0142], ["C", 0.003, 0.3369, 0.0137], ["Si", 0.1668, 0.6671, 0.0573], ["Si", 0.3335, 0.0004, 0.0578], ["Si", 0.1675, 0.1678, 0.0575], ["Si", 0.3337, 0.5007, 0.0569], ["Si", 0.5009, 0.8334, 0.0571], ["Si", 0.501, 0.3345, 0.057], ["Si", 0.6667, 0.6673, 0.0566], ["Si", 0.8333, 0.0001, 0.0568], ["Si", 0.6676, 0.167, 0.0569], ["Si", 0.8337, 0.5008, 0.057], ["Si", 0.0001, 0.8337, 0.0573], ["Si", 0.0003, 0.3339, 0.0569], ["C", 0.1667, 0.5, 0.0715], ["C", 0.3333, 0.8333, 0.0715], ["C", 0.1667, 1.0, 0.0715], ["C", 0.3333, 0.3333, 0.0715], ["C", 0.5, 0.6667, 0.0715], ["C", 0.5, 0.1667, 0.0715], ["C", 0.6667, 0.5, 0.0715], ["C", 0.8333, 0.8333, 0.0715], ["C", 0.6667, 1.0, 0.0715], ["C", 0.8333, 0.3333, 0.0715], ["C", 0.0, 0.6667, 0.0715], ["C", 0.0, 0.1667, 0.0715], ["Si", 0.1667, 0.5, 0.1145], ["Si", 0.3333, 0.8333, 0.1145], ["Si", 0.1667, 1.0, 0.1145], ["Si", 0.3333, 0.3333, 0.1145], ["Si", 0.5, 0.6667, 0.1145], ["Si", 0.5, 0.1667, 0.1145], ["Si", 0.6667, 0.5, 0.1145], ["Si", 0.8333, 0.8333, 0.1145], ["Si", 0.6667, 1.0, 0.1145], ["Si", 0.8333, 0.3333, 0.1145], ["Si", 0.0, 0.6667, 0.1145], ["Si", 0.0, 0.1667, 0.1145], ["C", 0.1667, 0.6667, 0.1289], ["C", 0.3333, 0.0, 0.1289], ["C", 0.1667, 0.1667, 0.1289], ["C", 0.3333, 0.5, 0.1289], ["C", 0.5, 0.8333, 0.1289], ["C", 0.5, 0.3333, 0.1289], ["C", 0.6667, 0.6667, 0.1289], ["C", 0.8333, 0.0, 0.1289], ["C", 0.6667, 0.1667, 0.1289], ["C", 0.8333, 0.5, 0.1289], ["C", 0.0, 0.8333, 0.1289], ["C", 0.0, 0.3333, 0.1289], ["Si", 0.1667, 0.6667, 0.1718], ["Si", 0.3333, 0.0, 0.1718], ["Si", 0.1667, 0.1667, 0.1718], ["Si", 0.3333, 0.5, 0.1718], ["Si", 0.5, 0.8333, 0.1718], ["Si", 0.5, 0.3333, 0.1718], ["Si", 0.6667, 0.6667, 0.1718], ["Si", 0.8333, 0.0, 0.1718], ["Si", 0.6667, 0.1667, 0.1718], ["Si", 0.8333, 0.5, 0.1718], ["Si", 0.0, 0.8333, 0.1718], ["Si", 0.0, 0.3333, 0.1718], ["C", 1.0, 0.5, 0.186], ["C", 0.1667, 0.8333, 0.186], ["C", 0.0, 0.0, 0.186], ["C", 0.1667, 0.3333, 0.186], ["C", 0.3333, 0.6667, 0.186], ["C", 0.3333, 0.1667, 0.186], ["C", 0.5, 0.5, 0.186], ["C", 0.6667, 0.8333, 0.186], ["C", 0.5, 1.0, 0.186], ["C", 0.6667, 0.3333, 0.186], ["C", 0.8333, 0.6667, 0.186], ["C", 0.8333, 0.1667, 0.186], ["Si", 1.0, 0.5, 0.229], ["Si", 0.1667, 0.8333, 0.229], ["Si", 0.0, 0.0, 0.229], ["Si", 0.1667, 0.3333, 0.229], ["Si", 0.3333, 0.6667, 0.229], ["Si", 0.3333, 0.1667, 0.229], ["Si", 0.5, 0.5, 0.229], ["Si", 0.6667, 0.8333, 0.229], ["Si", 0.5, 1.0, 0.229], ["Si", 0.6667, 0.3333, 0.229], ["Si", 0.8333, 0.6667, 0.229], ["Si", 0.8333, 0.1667, 0.229], ["C", 0.1667, 0.6667, 0.2434], ["C", 0.3333, 0.0, 0.2434], ["C", 0.1667, 0.1667, 0.2434], ["C", 0.3333, 0.5, 0.2434], ["C", 0.5, 0.8333, 0.2434], ["C", 0.5, 0.3333, 0.2434], ["C", 0.6667, 0.6667, 0.2434], ["C", 0.8333, 0.0, 0.2434], ["C", 0.6667, 0.1667, 0.2434], ["C", 0.8333, 0.5, 0.2434], ["C", 0.0, 0.8333, 0.2434], ["C", 0.0, 0.3333, 0.2434], ["H", 0.1667, 0.6667, 0.2677], ["H", 0.3333, 0.0, 0.2677], ["H", 0.1667, 0.1667, 0.2677], ["H", 0.3333, 0.5, 0.2677], ["H", 0.5, 0.8333, 0.2677], ["H", 0.5, 0.3333, 0.2677], ["H", 0.6667, 0.6667, 0.2677], ["H", 0.8333, 0.0, 0.2677], ["H", 0.6667, 0.1667, 0.2677], ["H", 0.8333, 0.5, 0.2677], ["H", 0.0, 0.8333, 0.2677], ["H", 0.0, 0.3333, 0.2677], ["Y", 0.2667, 0.7542, 0.7303], ["O", 0.1873, 0.0632, 0.72], ["Y", 0.9529, 0.6313, 0.9309], ["O", 0.1691, 0.3318, 0.9619], ["O", 0.8999, 0.057, 0.9043], ["O", 0.032, 0.3454, 0.9052], ["Ta", 0.1421, 0.8673, 0.8005], ["O", 0.036, 0.8757, 0.9103], ["O", 0.8522, 0.6815, 0.6605], ["O", 0.8558, 0.5433, 0.8846], ["Y", 0.6989, 0.5243, 0.6902], ["Y", 0.0461, 0.1174, 0.7522], ["O", 0.5548, 0.2895, 0.7171], ["O", 0.8579, 0.1765, 0.9613], ["Ta", 0.3329, 0.8247, 0.935], ["Ta", 0.4841, 0.6675, 0.6913], ["O", 0.4959, 0.8194, 0.7136], ["O", 0.5257, 0.5993, 0.7703], ["O", 0.9089, 0.9077, 0.7209], ["Y", 0.4054, 0.4263, 0.9203], ["O", 0.9392, 0.051, 0.838], ["Y", 0.3843, 0.1323, 0.7538], ["O", 0.6798, 0.3389, 0.9632], ["Ta", 0.48, 0.1445, 0.6834], ["O", 0.278, 0.8945, 0.77], ["O", 0.3932, 0.004, 0.713], ["Ta", 0.0651, 0.904, 0.6963], ["O", 0.6838, 0.9625, 0.8623], ["O", 0.5709, 0.993, 0.8125], ["O", 0.0057, 0.5145, 0.9627], ["Y", 0.1199, 0.6496, 0.8587], ["O", 0.2453, 0.5974, 0.7739], ["O", 0.2735, 0.2176, 0.8582], ["O", 0.0262, 0.0218, 0.9633], ["O", 0.2522, 0.0911, 0.8017], ["O", 0.6325, 0.1695, 0.7632], ["O", 0.9691, 0.1984, 0.7152], ["O", 0.1797, 0.7055, 0.9088], ["O", 0.2982, 0.284, 0.7561], ["O", 0.0645, 0.435, 0.8376], ["Y", 0.6771, 0.8476, 0.9121], ["O", 0.5243, 0.6284, 0.8936], ["O", 0.1637, 0.8693, 0.6613], ["O", 0.6473, 0.8254, 0.6598], ["O", 0.5377, 0.3007, 0.7911], ["O", 0.3435, 0.1657, 0.6607], ["Ta", 0.3871, 0.2785, 0.8234], ["O", 0.0822, 0.663, 0.8077], ["O", 0.3474, 0.6671, 0.6609], ["O", 0.0977, 0.326, 0.7772], ["O", 0.8431, 0.1763, 0.6608], ["O", 0.1495, 0.3494, 0.6618], ["O", 0.9846, 0.4843, 0.6596], ["Ta", 0.0179, 0.3705, 0.6899], ["Y", 0.7989, 0.9924, 0.6914], ["O", 0.8857, 0.4149, 0.7756], ["O", 0.3383, 0.1624, 0.9634], ["O", 0.5024, 0.168, 0.8412], ["Ta", 0.3358, 0.4737, 0.7626], ["O", 0.3595, 0.5229, 0.72], ["O", 0.9821, 0.8532, 0.7825], ["Ta", 0.0634, 0.4652, 0.7953], ["O", 0.5529, 0.443, 0.8477], ["Ta", 0.7441, 0.3617, 0.7442], ["Y", 0.8873, 0.2168, 0.8653], ["O", 0.8308, 0.3544, 0.7096], ["O", 0.6786, 0.7711, 0.8175], ["O", 0.6706, 0.8442, 0.9606], ["O", 0.7655, 0.3762, 0.8333], ["O", 0.1508, 0.8764, 0.8457], ["Ta", 0.7578, 0.9731, 0.8157], ["O", 0.8394, 0.6805, 0.9629], ["O", 0.3472, 0.7265, 0.8506], ["O", 0.4809, 0.9906, 0.964], ["O", 0.4956, 0.5008, 0.9623], ["O", 0.6556, 0.688, 0.7102], ["O", 0.7576, 0.5427, 0.7417], ["O", 0.346, 0.4264, 0.8119], ["Y", 0.5658, 0.1798, 0.9309], ["O", 0.8162, 0.9805, 0.7746], ["O", 0.6977, 0.2255, 0.8876], ["O", 0.5126, 0.5166, 0.6618], ["Ta", 0.1751, 0.0187, 0.9363], ["O", 0.8236, 0.1928, 0.8155], ["O", 0.981, 0.9885, 0.6626], ["Y", 0.0804, 0.0208, 0.8682], ["Ta", 0.0105, 0.2104, 0.9333], ["O", 0.3346, 0.6893, 0.9626], ["O", 0.1742, 0.8463, 0.9625], ["Ta", 0.6788, 0.3895, 0.8702], ["O", 0.5433, 0.3441, 0.9048], ["O", 0.0678, 0.7602, 0.718], ["O", 0.4973, 0.8941, 0.91], ["O", 0.3317, 0.0064, 0.9154], ["O", 0.6461, 0.322, 0.6602], ["O", 0.518, 0.0217, 0.6588], ["Ta", 0.6469, 0.2029, 0.8078], ["Y", 0.7546, 0.7439, 0.7588], ["O", 0.1236, 0.5223, 0.7146], ["Y", 0.4866, 0.623, 0.8428], ["Y", 0.4781, 0.9564, 0.8605], ["O", 0.1805, 0.1788, 0.9152]]}, "structure_after_r2scan": {"lattice_angstrom": [[9.228, 5.328, 0.0], [-9.228, 5.328, 0.0], [0.0, 0.0, 43.972]], "sites_fractional": [["Si", 0.9931, 0.4946, 0.6243], ["Si", 0.1657, 0.8335, 0.6245], ["Si", 0.9972, 0.9971, 0.6236], ["Si", 0.1627, 0.3341, 0.6241], ["Si", 0.3325, 0.6648, 0.6266], ["Si", 0.3314, 0.1651, 0.6222], ["Si", 0.4977, 0.4989, 0.6227], ["Si", 0.6635, 0.8264, 0.6232], ["Si", 0.5044, 0.0003, 0.6212], ["Si", 0.663, 0.3308, 0.6223], ["Si", 0.8356, 0.6709, 0.623], ["Si", 0.8327, 0.1653, 0.6235], ["C", 0.1645, 0.6644, 0.6117], ["C", 0.3335, 0.9984, 0.6092], ["C", 0.1645, 0.1665, 0.6103], ["C", 0.3306, 0.4994, 0.6098], ["C", 0.4977, 0.8299, 0.6096], ["C", 0.4972, 0.3318, 0.6087], ["C", 0.6662, 0.6639, 0.6085], ["C", 0.8306, 0.9971, 0.6096], ["C", 0.6686, 0.1679, 0.6081], ["C", 0.8303, 0.4997, 0.6096], ["C", 0.0019, 0.8349, 0.6086], ["C", 0.9975, 0.3321, 0.6088], ["Si", 0.1665, 0.666, 0.5672], ["Si", 0.333, 0.9992, 0.566], ["Si", 0.1662, 0.1668, 0.5664], ["Si", 0.3324, 0.5002, 0.5666], ["Si", 0.4991, 0.832, 0.5663], ["Si", 0.4995, 0.3332, 0.5658], ["Si", 0.6667, 0.6662, 0.5659], ["Si", 0.8327, 0.9993, 0.5664], ["Si", 0.6677, 0.1672, 0.5656], ["Si", 0.8327, 0.4999, 0.5663], ["Si", 0.0004, 0.8336, 0.566], ["Si", 0.9996, 0.3332, 0.5661], ["C", 0.1667, 0.5, 0.5518], ["C", 0.3333, 0.8333, 0.5518], ["C", 0.1667, 1.0, 0.5518], ["C", 0.3333, 0.3333, 0.5518], ["C", 0.5, 0.6667, 0.5518], ["C", 0.5, 0.1667, 0.5518], ["C", 0.6667, 0.5, 0.5518], ["C", 0.8333, 0.8333, 0.5518], ["C", 0.6667, 1.0, 0.5518], ["C", 0.8333, 0.3333, 0.5518], ["C", 0.0, 0.6667, 0.5518], ["C", 0.0, 0.1667, 0.5518], ["Si", 0.1667, 0.5, 0.5087], ["Si", 0.3333, 0.8333, 0.5087], ["Si", 0.1667, 1.0, 0.5087], ["Si", 0.3333, 0.3333, 0.5087], ["Si", 0.5, 0.6667, 0.5087], ["Si", 0.5, 0.1667, 0.5087], ["Si", 0.6667, 0.5, 0.5087], ["Si", 0.8333, 0.8333, 0.5087], ["Si", 0.6667, 1.0, 0.5087], ["Si", 0.8333, 0.3333, 0.5087], ["Si", 0.0, 0.6667, 0.5087], ["Si", 0.0, 0.1667, 0.5087], ["C", 0.1667, 0.6667, 0.4944], ["C", 0.3333, 0.0, 0.4944], ["C", 0.1667, 0.1667, 0.4944], ["C", 0.3333, 0.5, 0.4944], ["C", 0.5, 0.8333, 0.4944], ["C", 0.5, 0.3333, 0.4944], ["C", 0.6667, 0.6667, 0.4944], ["C", 0.8333, 0.0, 0.4944], ["C", 0.6667, 0.1667, 0.4944], ["C", 0.8333, 0.5, 0.4944], ["C", 0.0, 0.8333, 0.4944], ["C", 0.0, 0.3333, 0.4944], ["Si", 0.1667, 0.6667, 0.4514], ["Si", 0.3333, 0.0, 0.4514], ["Si", 0.1667, 0.1667, 0.4514], ["Si", 0.3333, 0.5, 0.4514], ["Si", 0.5, 0.8333, 0.4514], ["Si", 0.5, 0.3333, 0.4514], ["Si", 0.6667, 0.6667, 0.4514], ["Si", 0.8333, 0.0, 0.4514], ["Si", 0.6667, 0.1667, 0.4514], ["Si", 0.8333, 0.5, 0.4514], ["Si", 0.0, 0.8333, 0.4514], ["Si", 0.0, 0.3333, 0.4514], ["C", 1.0, 0.5, 0.4372], ["C", 0.1667, 0.8333, 0.4372], ["C", 0.0, 0.0, 0.4372], ["C", 0.1667, 0.3333, 0.4372], ["C", 0.3333, 0.6667, 0.4372], ["C", 0.3333, 0.1667, 0.4372], ["C", 0.5, 0.5, 0.4372], ["C", 0.6667, 0.8333, 0.4372], ["C", 0.5, 1.0, 0.4372], ["C", 0.6667, 0.3333, 0.4372], ["C", 0.8333, 0.6667, 0.4372], ["C", 0.8333, 0.1667, 0.4372], ["Si", 1.0, 0.5, 0.3942], ["Si", 0.1667, 0.8333, 0.3942], ["Si", 0.0, 0.0, 0.3942], ["Si", 0.1667, 0.3333, 0.3942], ["Si", 0.3333, 0.6667, 0.3942], ["Si", 0.3333, 0.1667, 0.3942], ["Si", 0.5, 0.5, 0.3942], ["Si", 0.6667, 0.8333, 0.3942], ["Si", 0.5, 1.0, 0.3942], ["Si", 0.6667, 0.3333, 0.3942], ["Si", 0.8333, 0.6667, 0.3942], ["Si", 0.8333, 0.1667, 0.3942], ["C", 0.1667, 0.6667, 0.3798], ["C", 0.3333, 0.0, 0.3798], ["C", 0.1667, 0.1667, 0.3798], ["C", 0.3333, 0.5, 0.3798], ["C", 0.5, 0.8333, 0.3798], ["C", 0.5, 0.3333, 0.3798], ["C", 0.6667, 0.6667, 0.3798], ["C", 0.8333, 0.0, 0.3798], ["C", 0.6667, 0.1667, 0.3798], ["C", 0.8333, 0.5, 0.3798], ["C", 0.0, 0.8333, 0.3798], ["C", 0.0, 0.3333, 0.3798], ["H", 0.1667, 0.6667, 0.3555], ["H", 0.3333, 0.0, 0.3555], ["H", 0.1667, 0.1667, 0.3555], ["H", 0.3333, 0.5, 0.3555], ["H", 0.5, 0.8333, 0.3555], ["H", 0.5, 0.3333, 0.3555], ["H", 0.6667, 0.6667, 0.3555], ["H", 0.8333, 0.0, 0.3555], ["H", 0.6667, 0.1667, 0.3555], ["H", 0.8333, 0.5, 0.3555], ["H", 0.0, 0.8333, 0.3555], ["H", 0.0, 0.3333, 0.3555], ["Si", 0.0002, 0.501, 0.9993], ["Si", 0.167, 0.8331, 0.0012], ["Si", 0.0038, 0.0019, 0.0009], ["Si", 0.1685, 0.3341, 0.0001], ["Si", 0.334, 0.6679, 0.0007], ["Si", 0.337, 0.169, 0.0006], ["Si", 0.5023, 0.5018, 0.9989], ["Si", 0.6675, 0.8332, 0.9977], ["Si", 0.498, 0.996, 0.0013], ["Si", 0.6699, 0.3357, 0.9992], ["Si", 0.8322, 0.6668, 0.9985], ["Si", 0.8365, 0.1682, 0.9997], ["C", 0.1674, 0.6674, 0.0144], ["C", 0.3334, 0.0003, 0.0147], ["C", 0.1697, 0.1685, 0.0146], ["C", 0.3342, 0.5011, 0.0135], ["C", 0.5018, 0.8324, 0.0144], ["C", 0.5024, 0.335, 0.0138], ["C", 0.6676, 0.6681, 0.0134], ["C", 0.8352, 0.0005, 0.0132], ["C", 0.6675, 0.1654, 0.0133], ["C", 0.8344, 0.5015, 0.014], ["C", 0.0007, 0.8337, 0.0138], ["C", 0.0015, 0.3345, 0.0139], ["Si", 0.1665, 0.6667, 0.0573], ["Si", 0.3331, 0.9999, 0.0576], ["Si", 0.1673, 0.1671, 0.0574], ["Si", 0.3335, 0.5002, 0.0569], ["Si", 0.5006, 0.8328, 0.0572], ["Si", 0.5007, 0.3339, 0.0569], ["Si", 0.6668, 0.6668, 0.0565], ["Si", 0.8333, 0.9997, 0.0568], ["Si", 0.6671, 0.1665, 0.0569], ["Si", 0.8332, 0.5003, 0.0568], ["Si", 0.9997, 0.833, 0.0571], ["Si", 0.0001, 0.3335, 0.057], ["C", 0.1667, 0.5, 0.0715], ["C", 0.3333, 0.8333, 0.0715], ["C", 0.1667, 1.0, 0.0715], ["C", 0.3333, 0.3333, 0.0715], ["C", 0.5, 0.6667, 0.0715], ["C", 0.5, 0.1667, 0.0715], ["C", 0.6667, 0.5, 0.0715], ["C", 0.8333, 0.8333, 0.0715], ["C", 0.6667, 1.0, 0.0715], ["C", 0.8333, 0.3333, 0.0715], ["C", 0.0, 0.6667, 0.0715], ["C", 0.0, 0.1667, 0.0715], ["Si", 0.1667, 0.5, 0.1145], ["Si", 0.3333, 0.8333, 0.1145], ["Si", 0.1667, 1.0, 0.1145], ["Si", 0.3333, 0.3333, 0.1145], ["Si", 0.5, 0.6667, 0.1145], ["Si", 0.5, 0.1667, 0.1145], ["Si", 0.6667, 0.5, 0.1145], ["Si", 0.8333, 0.8333, 0.1145], ["Si", 0.6667, 1.0, 0.1145], ["Si", 0.8333, 0.3333, 0.1145], ["Si", 0.0, 0.6667, 0.1145], ["Si", 0.0, 0.1667, 0.1145], ["C", 0.1667, 0.6667, 0.1289], ["C", 0.3333, 0.0, 0.1289], ["C", 0.1667, 0.1667, 0.1289], ["C", 0.3333, 0.5, 0.1289], ["C", 0.5, 0.8333, 0.1289], ["C", 0.5, 0.3333, 0.1289], ["C", 0.6667, 0.6667, 0.1289], ["C", 0.8333, 0.0, 0.1289], ["C", 0.6667, 0.1667, 0.1289], ["C", 0.8333, 0.5, 0.1289], ["C", 0.0, 0.8333, 0.1289], ["C", 0.0, 0.3333, 0.1289], ["Si", 0.1667, 0.6667, 0.1718], ["Si", 0.3333, 0.0, 0.1718], ["Si", 0.1667, 0.1667, 0.1718], ["Si", 0.3333, 0.5, 0.1718], ["Si", 0.5, 0.8333, 0.1718], ["Si", 0.5, 0.3333, 0.1718], ["Si", 0.6667, 0.6667, 0.1718], ["Si", 0.8333, 0.0, 0.1718], ["Si", 0.6667, 0.1667, 0.1718], ["Si", 0.8333, 0.5, 0.1718], ["Si", 0.0, 0.8333, 0.1718], ["Si", 0.0, 0.3333, 0.1718], ["C", 1.0, 0.5, 0.186], ["C", 0.1667, 0.8333, 0.186], ["C", 0.0, 0.0, 0.186], ["C", 0.1667, 0.3333, 0.186], ["C", 0.3333, 0.6667, 0.186], ["C", 0.3333, 0.1667, 0.186], ["C", 0.5, 0.5, 0.186], ["C", 0.6667, 0.8333, 0.186], ["C", 0.5, 1.0, 0.186], ["C", 0.6667, 0.3333, 0.186], ["C", 0.8333, 0.6667, 0.186], ["C", 0.8333, 0.1667, 0.186], ["Si", 1.0, 0.5, 0.229], ["Si", 0.1667, 0.8333, 0.229], ["Si", 0.0, 0.0, 0.229], ["Si", 0.1667, 0.3333, 0.229], ["Si", 0.3333, 0.6667, 0.229], ["Si", 0.3333, 0.1667, 0.229], ["Si", 0.5, 0.5, 0.229], ["Si", 0.6667, 0.8333, 0.229], ["Si", 0.5, 1.0, 0.229], ["Si", 0.6667, 0.3333, 0.229], ["Si", 0.8333, 0.6667, 0.229], ["Si", 0.8333, 0.1667, 0.229], ["C", 0.1667, 0.6667, 0.2434], ["C", 0.3333, 0.0, 0.2434], ["C", 0.1667, 0.1667, 0.2434], ["C", 0.3333, 0.5, 0.2434], ["C", 0.5, 0.8333, 0.2434], ["C", 0.5, 0.3333, 0.2434], ["C", 0.6667, 0.6667, 0.2434], ["C", 0.8333, 0.0, 0.2434], ["C", 0.6667, 0.1667, 0.2434], ["C", 0.8333, 0.5, 0.2434], ["C", 0.0, 0.8333, 0.2434], ["C", 0.0, 0.3333, 0.2434], ["H", 0.1667, 0.6667, 0.2677], ["H", 0.3333, 0.0, 0.2677], ["H", 0.1667, 0.1667, 0.2677], ["H", 0.3333, 0.5, 0.2677], ["H", 0.5, 0.8333, 0.2677], ["H", 0.5, 0.3333, 0.2677], ["H", 0.6667, 0.6667, 0.2677], ["H", 0.8333, 0.0, 0.2677], ["H", 0.6667, 0.1667, 0.2677], ["H", 0.8333, 0.5, 0.2677], ["H", 0.0, 0.8333, 0.2677], ["H", 0.0, 0.3333, 0.2677], ["Y", 0.2437, 0.7315, 0.7069], ["O", 0.1589, 0.9972, 0.719], ["Y", 0.955, 0.6214, 0.9306], ["O", 0.1636, 0.3222, 0.9625], ["O", 0.8806, 0.0348, 0.9096], ["O", 0.0244, 0.3247, 0.9045], ["Ta", 0.1404, 0.7911, 0.7954], ["O", 0.0381, 0.8622, 0.909], ["O", 0.8537, 0.6874, 0.66], ["O", 0.8686, 0.5196, 0.883], ["Y", 0.7918, 0.514, 0.6924], ["Y", 0.0349, 0.0714, 0.7495], ["O", 0.5449, 0.255, 0.7191], ["O", 0.851, 0.1744, 0.9614], ["Ta", 0.3314, 0.8151, 0.9344], ["Ta", 0.4989, 0.625, 0.6934], ["O", 0.5375, 0.8006, 0.7124], ["O", 0.5221, 0.5462, 0.772], ["O", 0.8755, 0.875, 0.7173], ["Y", 0.4176, 0.3912, 0.9222], ["O", 0.9452, 0.9921, 0.8414], ["Y", 0.3697, 0.0701, 0.7518], ["O", 0.6731, 0.3313, 0.9625], ["Ta", 0.4794, 0.1407, 0.6822], ["O", 0.2481, 0.8166, 0.76], ["O", 0.3903, 0.9789, 0.708], ["Ta", 0.0233, 0.8674, 0.6916], ["O", 0.6869, 0.9193, 0.8628], ["O", 0.5874, 0.9373, 0.8107], ["O", 0.0045, 0.508, 0.9627], ["Y", 0.1244, 0.59, 0.8595], ["O", 0.239, 0.5212, 0.783], ["O", 0.2942, 0.1521, 0.8565], ["O", 0.0257, 0.0151, 0.9629], ["O", 0.2648, 0.0244, 0.7993], ["O", 0.6181, 0.0996, 0.761], ["O", 0.9625, 0.1709, 0.7145], ["O", 0.1822, 0.6909, 0.9076], ["O", 0.2901, 0.2304, 0.754], ["O", 0.0697, 0.373, 0.8399], ["Y", 0.6708, 0.8114, 0.9134], ["O", 0.5278, 0.5847, 0.8925], ["O", 0.1646, 0.8441, 0.6621], ["O", 0.656, 0.8088, 0.6601], ["O", 0.5547, 0.2573, 0.7868], ["O", 0.34, 0.1594, 0.6604], ["Ta", 0.401, 0.2169, 0.821], ["O", 0.0651, 0.5888, 0.8069], ["O", 0.3406, 0.6647, 0.6644], ["O", 0.0839, 0.2622, 0.7763], ["O", 0.8374, 0.1653, 0.661], ["O", 0.1433, 0.3381, 0.6613], ["O", 0.9685, 0.4722, 0.6615], ["Ta", 0.0055, 0.3368, 0.69], ["Y", 0.7539, 0.9742, 0.6944], ["O", 0.8553, 0.3281, 0.7778], ["O", 0.3345, 0.1604, 0.9627], ["O", 0.5147, 0.1095, 0.8358], ["Ta", 0.3306, 0.422, 0.7638], ["O", 0.3581, 0.4962, 0.722], ["O", 0.9777, 0.7864, 0.7827], ["Ta", 0.0445, 0.3893, 0.7981], ["O", 0.5624, 0.388, 0.8446], ["Ta", 0.718, 0.3113, 0.7474], ["Y", 0.888, 0.1656, 0.8672], ["O", 0.8167, 0.3182, 0.7116], ["O", 0.6834, 0.7151, 0.8196], ["O", 0.6664, 0.8377, 0.961], ["O", 0.7751, 0.3225, 0.8335], ["O", 0.1768, 0.8142, 0.8418], ["Ta", 0.7672, 0.9164, 0.8182], ["O", 0.839, 0.6741, 0.9617], ["O", 0.3506, 0.666, 0.8507], ["O", 0.4791, 0.9796, 0.9639], ["O", 0.4978, 0.5003, 0.9622], ["O", 0.6515, 0.6116, 0.7104], ["O", 0.7685, 0.5038, 0.7469], ["O", 0.3449, 0.3539, 0.8108], ["Y", 0.5881, 0.1611, 0.9314], ["O", 0.8269, 0.9287, 0.777], ["O", 0.7101, 0.1957, 0.8881], ["O", 0.4945, 0.5025, 0.6596], ["Ta", 0.1742, 0.0123, 0.9355], ["O", 0.8386, 0.1401, 0.8161], ["O", 0.992, 0.9864, 0.661], ["Y", 0.1036, 0.9546, 0.8626], ["Ta", 0.0052, 0.1977, 0.9344], ["O", 0.3302, 0.6823, 0.9628], ["O", 0.1714, 0.8385, 0.962], ["Ta", 0.6974, 0.3564, 0.8695], ["O", 0.5595, 0.3169, 0.9033], ["O", 0.0082, 0.6973, 0.7091], ["O", 0.4932, 0.8672, 0.909], ["O", 0.3335, 0.9965, 0.9165], ["O", 0.6462, 0.3177, 0.6603], ["O", 0.5264, 0.0199, 0.6586], ["Ta", 0.6638, 0.1473, 0.8046], ["Y", 0.7456, 0.6961, 0.7587], ["O", 0.1131, 0.493, 0.7141], ["Y", 0.4838, 0.5584, 0.8419], ["Y", 0.4736, 0.8972, 0.8571], ["O", 0.1793, 0.1702, 0.9143]]}, "definitions": "The barrier for holes is the channel's valence edge less the insulator's, and that for electrons is the insulator's conduction edge less the channel's. By our own rule, the glass's valence edge passes over one filled level for every 20 anions, which in oxides usually puts it 0.2 to 0.7 eV under the highest, and with nitrogen can put it further. Its conduction edge passes over up to as many empty levels that are spread over fewer than ten atoms.", "run_times": ["r²SCAN and HSE06 on the channel's crystal (8 atoms): 8 s on 16 vCPUs (Intel Xeon).", "melt, quench and vibrations of the glass with PET-MAD, 6 runs (96 atoms): 1,339 to 1,531 s each on 4 vCPUs (AMD EPYC).", "r²SCAN relaxation of the glass in the DFT code, 6 runs (96 atoms): 94 to 526 s each on 16 vCPUs (AMD EPYC, Intel Xeon).", "levels of the glass in the DFT code, once with HSE06 and twice with dielectric-dependent PBE0, 6 runs (96 atoms): 187 to 313 s each on 16 vCPUs (AMD EPYC, Intel Xeon).", "melt and quench of the insulator on the channel with PET-MAD, 10 runs (270 atoms): 645 to 1,367 s each on 16 vCPUs (AMD EPYC, Intel Xeon).", "r²SCAN relaxation of the stack in the DFT code, 10 runs (366 atoms): 173 to 616 s each on 16 vCPUs (AMD EPYC, Intel Xeon)."]}